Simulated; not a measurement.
{"formula": "MgCd2O3", "space_group": "Cc", "property": "band gap under pressure", "method": {"name": "r²SCAN, from cells of slightly less and more volume with the shape and atoms relaxed, at 0 K", "program": "dft", "known_error": "In our tests of r²SCAN on nine mostly stiff crystals without moments, the gap's dE/d ln V was on average 1.0 eV from the measured one and its dE/dP 7 meV per GPa, though a soft crystal's error per GPa can be many times that."}, "notes": ["The remaining notes are on the crystal's structure and ground state.", "The gap of an oxide of Zn, Cd, In or tetravalent Sn in r²SCAN is often half the real one."], "caution": "Some of these results are doubtful; see the notes after them.", "structure": {"cell": {"a": 5.968, "b": 10.457, "c": 5.924, "beta": 108.53}, "sites": [["Mg", "4a", 0, 0.0795, 0], ["Cd", "4a", 0.0026, 0.2433, 0.4986], ["Cd", "4a", 0.4964, 0.0841, 0.4985], ["O", "4a", 0.1088, 0.0676, 0.3522], ["O", "4a", 0.1174, 0.2349, 0.8893], ["O", "4a", 0.1526, 0.4147, 0.3887]], "relaxed_in": "r²SCAN", "starting_structure": "a calculated one from the Alexandria database"}, "values": {"gap_slope_with_pressure_meV_per_GPa": 7.8, "gap_slope_with_log_volume_eV": -0.87, "least_direct_gap_slope_with_log_volume_eV": -0.87, "hydrostatic_bulk_modulus_GPa": 112}, "ground_state": {"method": "r²SCAN", "program": "dft", "energy_above_hull_meV_per_atom": 108, "band_gap_eV": 1.05, "magnetic_order": "none"}, "notes_on_the_results": {"notes": ["With 2% less and more volume (steps of 0.02 in ln V), and the shape and atoms relaxed, the pressure changes by +2.33 and −2.14 GPa, which is a bulk modulus of 112 GPa. Each 1% of volume changes a by 0.38%, b by 0.25% and c by 0.42%, and the angles too.", "The r²SCAN gap changes by +17 meV when squeezed and by −18 meV when stretched, so dE/d ln V is −0.87 eV and dE/dP is 7.8 meV per GPa.", "The gap stays direct, so the least direct gap has nearly the same slope.", "A slope of under 1 eV in the volume is within the method's error, so even its sign is unsure.", "The remaining notes are on the crystal's structure and ground state.", "Another structure of this formula, one from Alexandria in space group Cmc2_1, lies 23 meV per atom below the crystal."]}, "run_times": {"this_property": ["r²SCAN relaxation in a fixed cell, 9 runs (12 atoms, 240 k-points): from 15 s (2 steps) to 29 s (4 steps) on 16 vCPUs (AMD EPYC), summing to 3.2 min.", "r²SCAN single point with band energies, 3 runs (12 atoms, 60 k-points, bands at 75 k-points): 28 to 31 s each on 4 vCPUs (AMD EPYC), summing to 89 s.", "Together these used 57 vCPU-minutes."]}}